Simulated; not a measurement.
{"formula": "LaRu3Ga2", "space_group": "P6/mmm", "property": "Bader charges", "method": {"name": "r²SCAN, with Bader's analysis of the density", "program": "our DFT code", "known_error": "In our tests on over 100 crystals, our DFT code's and VASP's mean charges of an element differed by 0.01 e in the median, and by about 0.3 e at most, in perchlorates, where our DFT code's match a calculation with all the electrons."}, "notes": ["A Bader charge is not an oxidation state: in a salt it's usually smaller, and in an alloy it also counts how the atoms share the space.", "Our own script averages the atoms' charges, and gives any maximum of the density on a bond between two like atoms of a non-metal or metalloid to those atoms.", "Electrons between the atoms, as in an electride, count as an atom's unless the density has a maximum there.", "The remaining notes are on the crystal's structure and ground state.", "r²SCAN can give a metal moments that are too large, or that the real one lacks, and can choose the wrong order."], "caution": "The crystal's structure or ground state is in some doubt; see the notes after the results.", "structure": {"cell": {"a": 5.509, "c": 4.028}, "sites": [["La", "1a", 0, 0, 0], ["Ru", "3g", 0.5, 0, 0.5], ["Ga", "2c", "1/3", "2/3", 0]], "relaxed_in": "r²SCAN", "starting_structure": "a calculated one from the Alexandria database"}, "values": {"mean_charges_e": {"La": 1.55, "Ru": -0.58, "Ga": 0.1}, "mean_basin_volumes_Å3": {"La": 20.8, "Ru": 19.2, "Ga": 13.7}}, "ground_state": {"method": "r²SCAN", "program": "our DFT code", "energy_above_hull_meV_per_atom": 59, "magnetic_order": "ferromagnetic"}, "notes_on_the_results": {"notes": ["The remaining notes are on the crystal's structure and ground state.", "The ground state leaves out spin–orbit coupling, which is strong on Ru, and can change or remove the moments, and with them the order and any gap."]}, "run_times": {"this_property": ["Our DFT code, r²SCAN single point with Bader charges (6 atoms, 972 k-points, spin-polarised): 50 s on 4 vCPUs (AMD EPYC)."]}}